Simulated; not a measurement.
{"formula": "HfPdAs", "space_group": "I4/mmm", "property": "electric field gradients and quadrupole couplings", "method": {"name": "r²SCAN", "program": "dft", "known_error": "In our tests on 74 crystals, 83 quadrupole couplings of various elements lay typically 10% from the measured ones, and within 25% four times in five, though small ones can be far off."}, "notes": ["The gradients are for atoms at rest. Vzz is the tensor's principal value of largest size. A coupling is the size of eQVzz/h, for the isotope's tabulated quadrupole moment Q (Stone, IAEA, INDC(NDS)-0833, 2021).", "Spin–orbit coupling is left out, which can move the gradients at and beside Hf. In our tests it moved some heavy elements' by next to nothing, and Bi's in Bi₂Se₃ by over half."], "caution": "Some of these results are doubtful; see the notes after them.", "structure": {"cell": {"a": 3.866, "c": 13.723}, "sites": [["Hf", "4e", 0, 0, 0.1678], ["Pd", "4c", 0, 0.5, 0], ["As", "4e", 0, 0, 0.3617]], "relaxed_in": "r²SCAN", "starting_structure": "a calculated one from the Alexandria database"}, "values": {"sites": {"Hf": {"Vzz_1e21_V_per_m2": -11.9, "asymmetry": 0.0, "isotope": "177Hf", "quadrupole_coupling_size_MHz": 970, "highest_NQR_line_MHz": 208}, "Pd": {"Vzz_1e21_V_per_m2": null}, "As": {"Vzz_1e21_V_per_m2": 5.96, "asymmetry": 0.0, "Vzz_axis": "along c (towards a neighbouring Hf)", "isotope": "75As", "quadrupole_coupling_size_MHz": 44.8, "highest_NQR_line_MHz": 22.4}}}, "ground_state": {"method": "r²SCAN", "program": "dft", "energy_above_hull_meV_per_atom": 107, "magnetic_order": "none"}, "notes_on_the_results": {"notes": ["In 10²¹ V/m², Vzz comes out as −7.52 (asymmetry 1.00) at Pd. That isn't given as a value, since it's what is left of large parts that cancel, on which our codes have disagreed.", "By Löwdin's projections, As's p orbital along the axis of Vzz holds 1.22 electrons, and the two across it 1.28 each on average. These counts move charge from anions to cations, so they compare only between sites with like neighbours, and to about 0.03 electron. In our tests an imbalance of under 0.2 electron followed the gradient poorly.", "At Hf, a coarser mesh of k-points may change the gradient by up to a quarter, or by 0.04 × 10²¹ V/m² where it is small.", "Where the asymmetry is near 1, Vzz's sign and axis say little.", "The remaining notes are on the crystal's structure and ground state.", "Another structure of this formula, one built by analogy with a form of HfNiAs, in space group Pnma, lies 11 meV per atom below the crystal."]}, "run_times": {"this_property": ["r²SCAN single point with electric field gradients (6 atoms, 3,888 k-points): 13 s on 16 vCPUs (Intel Xeon).", "r²SCAN single point with electric field gradients (6 atoms, 1,728 k-points): 51 s on 4 vCPUs (Intel Xeon).", "r²SCAN single point (6 atoms, 972 k-points): 43 s on 4 vCPUs (Intel Xeon).", "Together these used 9.7 vCPU-minutes."]}}